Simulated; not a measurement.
{"material": "amorphous Ge₀.₈Al₀.₂O₁.₉ on GaN", "family": "amorphous insulators on GaN and silicon carbide", "design": {"channel": "GaN", "host": "Ge", "guest": "Al", "share": 0.2, "nitrogen": 0}, "what": "one cell of amorphous Ge₀.₈Al₀.₂O₁.₉", "formula": "Al8Ge32O76", "method": "Quenched from the melt with the learned potential PET-MAD, which also gave the vibrations, and relaxed with its cell in r²SCAN (our DFT code). The gap with vibrations is from one snapshot, so its difference from the gap at rest is noisy. A gap is at Γ. It passes over one filled level for every 20 anions, and up to as many empty ones that are spread over fewer than ten atoms. The optical permittivity is from r²SCAN in VASP.", "check_against_measurements": {"summary": "Barriers for holes were compared with 18 photoemission values from three groups, mostly of simple oxides on GaN. A change of insulator within one group's values was 0.63 eV off, against 1.03 eV for predicting no change, but among the metal oxides alone it was hardly better than predicting no change. Barriers for electrons failed the same check (1.6 eV off, no better than no change), and oxynitrides, the interface's own dipole and the other properties are unchecked.", "properties": {"barrier for holes": {"bar": "missed, with an error in a change of 0.63 eV, where 0.5 was allowed and predicting no change gives 1.03", "least_change_taken_as_resolved": "0.65 eV"}}, "failed": {"barrier for electrons": "an error in a change of 1.63 eV, against a bar of 0.50 and 1.60 for predicting no change"}}, "known_limit": "Against 12 measured cases on GaN and SiC, ten of this method's conduction edges were within about 0.8 eV, as often high as low. MgO's was about 3 eV too low, and that of an oxide of Al and Ti 1.5 eV too high. So a change in the barrier for electrons between insulators was no better than predicting none.", "caveats": ["By our own rule, a cell is partly crystallised if its cations' strongest Bragg peak is over half a perfect crystal's. Glassy ones have 0.15 to 0.4 of it, and some lie between.", "The hybrid's gaps of these glasses can miss those of real films by about 2 eV either way. Silica's is 9.9 eV against a measured 8.9 (Afanas'ev and Stesmans, 2000), and MgO's barriers on GaN are 2.3 eV for holes and 0.1 for electrons, against a measured 1.2 and 2.8 (Supardan and colleagues, 2019)."], "quench_ps": 14.4, "partly_crystallised": false, "density_g_cm3": 3.572, "optical_permittivity_zz": 2.627, "gap_ev": {"r2scan": 3.361, "hse06": 4.538, "dielectric_dependent_pbe0": 6.668, "dielectric_dependent_pbe0_with_vibrations": 6.222}, "cations": {"Al": {"anions_around": 4.125, "median_bond_angstrom": 1.745}, "Ge": {"anions_around": 4.156, "median_bond_angstrom": 1.75}}, "largest_force_left_ev_angstrom": 0.044, "structure_from_learned_potential": {"lattice_angstrom": [[12.16, 0.0, 0.0], [0.0, 12.16, 0.0], [0.0, 0.0, 12.16]], "sites_fractional": [["O", 0.3385, 0.4074, 0.3283], ["O", 0.9298, 0.1509, 0.2856], ["O", 0.681, 0.6581, 0.6759], ["O", 0.9819, 0.5803, 0.3415], ["Ge", 0.6137, 0.3832, 0.6088], ["O", 0.3412, 0.2437, 0.159], ["O", 0.1752, 0.9079, 0.7273], ["Ge", 0.8238, 0.1139, 0.9981], ["Ge", 0.6958, 0.4112, 0.2388], ["Ge", 0.0015, 0.6673, 0.7728], ["O", 0.9804, 0.0127, 0.8168], ["Al", 0.9423, 0.6862, 0.0411], ["Ge", 0.1775, 0.9005, 0.2681], ["O", 0.5971, 0.0398, 0.56], ["Ge", 0.9615, 0.904, 0.1327], ["O", 0.1976, 0.3996, 0.0889], ["Ge", 0.2656, 0.6289, 0.752], ["Ge", 0.7015, 0.5856, 0.0326], ["Ge", 0.4232, 0.8763, 0.332], ["Ge", 0.2873, 0.742, 0.518], ["O", 0.1729, 0.7544, 0.2819], ["O", 0.7569, 0.0149, 0.927], ["O", 0.5015, 0.0864, 0.1608], ["O", 0.4647, 0.208, 0.3791], ["Ge", 0.8784, 0.0776, 0.5692], ["Ge", 0.2594, 0.5225, 0.3815], ["O", 0.6623, 0.4514, 0.0914], ["O", 0.8158, 0.6442, 0.4982], ["O", 0.7372, 0.5241, 0.3155], ["O", 0.0357, 0.3511, 0.3374], ["O", 0.5594, 0.4526, 0.7195], ["Al", 0.8772, 0.3389, 0.612], ["O", 0.3767, 0.8402, 0.4623], ["O", 0.486, 0.4855, 0.9261], ["O", 0.9978, 0.683, 0.9118], ["O", 0.8575, 0.9474, 0.2391], ["Ge", 0.0592, 0.4315, 0.0685], ["Ge", 0.6506, 0.6846, 0.8138], ["O", 0.9707, 0.7948, 0.7082], ["O", 0.1837, 0.0034, 0.9343], ["O", 0.69, 0.8613, 0.4016], ["O", 0.6757, 0.097, 0.3258], ["O", 0.3342, 0.6276, 0.4368], ["O", 0.6526, 0.8691, 0.085], ["O", 0.9601, 0.0516, 0.0369], ["Ge", 0.4055, 0.7725, 0.8973], ["O", 0.6773, 0.2534, 0.6205], ["O", 0.9946, 0.7535, 0.1652], ["O", 0.9743, 0.3345, 0.1244], ["O", 0.4261, 0.7974, 0.0366], ["O", 0.9393, 0.4432, 0.532], ["O", 0.3168, 0.9308, 0.2501], ["Ge", 0.3098, 0.3817, 0.1749], ["Ge", 0.835, 0.6161, 0.3599], ["O", 0.5338, 0.4051, 0.495], ["O", 0.1851, 0.5443, 0.2606], ["Ge", 0.5446, 0.7842, 0.1173], ["O", 0.9992, 0.9825, 0.5877], ["O", 0.946, 0.8242, 0.4269], ["O", 0.9063, 0.2133, 0.5452], ["O", 0.7529, 0.4412, 0.6085], ["Al", 0.5224, 0.1133, 0.2962], ["Ge", 0.8051, 0.0965, 0.2539], ["O", 0.8294, 0.6087, 0.0807], ["Al", 0.7449, 0.8813, 0.9754], ["O", 0.3181, 0.0941, 0.7474], ["O", 0.7241, 0.7914, 0.8688], ["O", 0.0432, 0.5742, 0.1071], ["O", 0.329, 0.7097, 0.6508], ["O", 0.7937, 0.3141, 0.2616], ["O", 0.3989, 0.1174, 0.9522], ["O", 0.5092, 0.7046, 0.8238], ["O", 0.4121, 0.4717, 0.1304], ["O", 0.3255, 0.4992, 0.7489], ["Ge", 0.4392, 0.1759, 0.0719], ["Ge", 0.793, 0.584, 0.6258], ["Ge", 0.6559, 0.9952, 0.4395], ["Ge", 0.8276, 0.8537, 0.359], ["O", 0.0713, 0.2099, 0.8995], ["O", 0.8979, 0.581, 0.7217], ["Al", 0.4791, 0.3459, 0.3774], ["Ge", 0.0337, 0.9212, 0.7217], ["O", 0.127, 0.9665, 0.3825], ["Al", 0.0622, 0.886, 0.4793], ["O", 0.6951, 0.5692, 0.8913], ["Ge", 0.5172, 0.4191, 0.0481], ["O", 0.4988, 0.7826, 0.2543], ["O", 0.0972, 0.9457, 0.1549], ["O", 0.5876, 0.6481, 0.0912], ["Al", 0.4286, 0.1572, 0.8161], ["Ge", 0.4407, 0.4309, 0.7995], ["O", 0.5637, 0.3748, 0.2652], ["Ge", 0.0833, 0.6493, 0.234], ["O", 0.8138, 0.015, 0.4546], ["O", 0.1623, 0.4852, 0.4806], ["O", 0.3817, 0.8994, 0.8374], ["O", 0.7566, 0.1276, 0.1237], ["O", 0.2872, 0.6914, 0.8803], ["O", 0.5358, 0.2797, 0.0356], ["O", 0.882, 0.8402, 0.0288], ["Ge", 0.2678, 0.9819, 0.8138], ["O", 0.8448, 0.2398, 0.9362], ["O", 0.41, 0.2961, 0.8007], ["O", 0.1255, 0.6126, 0.7261], ["Ge", 0.6518, 0.1174, 0.67], ["Ge", 0.0591, 0.0703, 0.9252], ["Al", 0.9374, 0.2914, 0.2542], ["O", 0.1512, 0.7824, 0.5223], ["O", 0.5145, 0.9847, 0.3667], ["O", 0.8086, 0.7314, 0.2827], ["Ge", 0.032, 0.4555, 0.4291], ["O", 0.0157, 0.4269, 0.9305], ["O", 0.5629, 0.1182, 0.7762], ["O", 0.788, 0.0642, 0.6817], ["O", 0.9237, 0.3289, 0.7441], ["Ge", 0.9617, 0.3036, 0.8759]]}, "structure_after_r2scan": {"lattice_angstrom": [[11.721, 0.398, 0.03], [0.398, 12.371, 0.002], [0.03, 0.002, 12.055]], "sites_fractional": [["O", 0.3452, 0.4055, 0.3198], ["O", 0.9502, 0.1496, 0.2836], ["O", 0.6676, 0.6644, 0.6707], ["O", 0.9847, 0.5779, 0.336], ["Ge", 0.6092, 0.3927, 0.6005], ["O", 0.3367, 0.2385, 0.1623], ["O", 0.1879, 0.9144, 0.7239], ["Ge", 0.8072, 0.1153, 0.0102], ["Ge", 0.7156, 0.404, 0.2315], ["Ge", 0.9984, 0.6763, 0.7659], ["O", 0.9812, 0.0217, 0.813], ["Al", 0.9351, 0.6894, 0.0366], ["Ge", 0.1789, 0.8894, 0.263], ["O", 0.5942, 0.0606, 0.5579], ["Ge", 0.9612, 0.9031, 0.1229], ["O", 0.1578, 0.3682, 0.1139], ["Ge", 0.268, 0.6341, 0.7623], ["Ge", 0.7012, 0.5716, 0.0267], ["Ge", 0.433, 0.8673, 0.3419], ["Ge", 0.3036, 0.7322, 0.5224], ["O", 0.1736, 0.7466, 0.2834], ["O", 0.732, 0.0201, 0.9489], ["O", 0.4893, 0.0647, 0.1516], ["O", 0.4784, 0.2115, 0.3596], ["Ge", 0.8887, 0.0918, 0.5607], ["Ge", 0.2728, 0.527, 0.3735], ["O", 0.687, 0.4336, 0.082], ["O", 0.8016, 0.6422, 0.486], ["O", 0.7376, 0.5257, 0.2964], ["O", 0.051, 0.3457, 0.3484], ["O", 0.5386, 0.4707, 0.7008], ["Al", 0.8831, 0.3473, 0.6121], ["O", 0.3951, 0.8291, 0.4748], ["O", 0.5319, 0.4509, 0.93], ["O", 0.9935, 0.6802, 0.9063], ["O", 0.8623, 0.9469, 0.2398], ["Ge", 0.0257, 0.4351, 0.0843], ["Ge", 0.6487, 0.6928, 0.8121], ["O", 0.9728, 0.808, 0.7089], ["O", 0.1889, 0.0036, 0.9341], ["O", 0.7048, 0.8712, 0.4255], ["O", 0.6704, 0.0829, 0.3146], ["O", 0.3505, 0.6266, 0.4264], ["O", 0.6442, 0.8445, 0.0774], ["O", 0.953, 0.0438, 0.0367], ["Ge", 0.3967, 0.7795, 0.9083], ["O", 0.6748, 0.264, 0.6275], ["O", 0.9921, 0.7543, 0.1606], ["O", 0.9214, 0.3782, 0.1641], ["O", 0.4092, 0.788, 0.0519], ["O", 0.9493, 0.4487, 0.537], ["O", 0.3223, 0.9158, 0.2545], ["Ge", 0.2927, 0.3747, 0.171], ["Ge", 0.8301, 0.6138, 0.3482], ["O", 0.5447, 0.4063, 0.4737], ["O", 0.1972, 0.5432, 0.2491], ["Ge", 0.5398, 0.7647, 0.1217], ["O", 0.006, 0.9855, 0.5822], ["O", 0.9505, 0.8169, 0.4288], ["O", 0.9187, 0.224, 0.5428], ["O", 0.7512, 0.4475, 0.6047], ["Al", 0.5161, 0.1009, 0.2846], ["Ge", 0.818, 0.0979, 0.2748], ["O", 0.8249, 0.6128, 0.0794], ["Al", 0.7329, 0.8814, 0.9705], ["O", 0.3189, 0.0987, 0.7408], ["O", 0.7142, 0.8063, 0.8517], ["O", 0.0426, 0.5763, 0.1017], ["O", 0.3474, 0.6832, 0.6514], ["O", 0.7874, 0.3049, 0.3104], ["O", 0.3848, 0.1356, 0.9446], ["O", 0.5035, 0.6951, 0.8452], ["O", 0.3874, 0.4511, 0.0977], ["O", 0.3223, 0.5092, 0.8087], ["Ge", 0.4359, 0.1694, 0.0698], ["Ge", 0.7856, 0.5887, 0.6175], ["Ge", 0.6544, 0.005, 0.4403], ["Ge", 0.8323, 0.8474, 0.3524], ["O", 0.0618, 0.2087, 0.9143], ["O", 0.8969, 0.5957, 0.7094], ["Al", 0.4896, 0.3453, 0.3579], ["Ge", 0.0404, 0.9271, 0.7196], ["O", 0.1192, 0.9594, 0.3738], ["Al", 0.066, 0.882, 0.4773], ["O", 0.7105, 0.5783, 0.8834], ["Ge", 0.5287, 0.3972, 0.0659], ["O", 0.5167, 0.7724, 0.2655], ["O", 0.1039, 0.9317, 0.1423], ["O", 0.5787, 0.6267, 0.0941], ["Al", 0.4259, 0.1665, 0.8095], ["Ge", 0.4507, 0.4305, 0.8107], ["O", 0.5663, 0.3878, 0.237], ["Ge", 0.0859, 0.6489, 0.2269], ["O", 0.8216, 0.0449, 0.44], ["O", 0.1734, 0.4976, 0.4757], ["O", 0.3969, 0.9066, 0.8473], ["O", 0.7667, 0.1472, 0.1442], ["O", 0.268, 0.7231, 0.8761], ["O", 0.5475, 0.258, 0.0494], ["O", 0.8772, 0.8415, 0.0214], ["Ge", 0.2769, 0.9891, 0.8116], ["O", 0.8257, 0.2331, 0.9361], ["O", 0.4174, 0.3025, 0.7803], ["O", 0.129, 0.6189, 0.7183], ["Ge", 0.6536, 0.1292, 0.6698], ["Ge", 0.0559, 0.0701, 0.9277], ["Al", 0.9386, 0.2904, 0.2799], ["O", 0.1638, 0.7833, 0.5272], ["O", 0.509, 0.9832, 0.3717], ["O", 0.8013, 0.7333, 0.2765], ["Ge", 0.0424, 0.4578, 0.4301], ["O", 0.9803, 0.4199, 0.9479], ["O", 0.5674, 0.1177, 0.7804], ["O", 0.7963, 0.0724, 0.6726], ["O", 0.9166, 0.3305, 0.7488], ["Ge", 0.9435, 0.3, 0.8833]]}, "run_times": ["r²SCAN and HSE06 on the channel's crystal in our DFT code (4 atoms): 11 s on 16 vCPUs (Intel Xeon).", "melt, quench and vibrations of the glass with PET-MAD, 6 runs (116 atoms): 2,200 to 2,791 s each on 4 vCPUs (AMD EPYC).", "r²SCAN relaxation of the glass in our DFT code, 6 runs (116 atoms): 243 to 450 s each on 16 vCPUs (Intel Xeon).", "levels of the glass in our DFT code, once with HSE06 and twice with dielectric-dependent PBE0, 6 runs (116 atoms): 543 to 1,738 s each on 16 vCPUs (Intel Xeon).", "melt and quench of the insulator on the channel with PET-MAD, 10 runs (293 atoms): 981 to 2,770 s each on 16 vCPUs (AMD EPYC, Intel Xeon).", "r²SCAN relaxation of the stack in our DFT code, 10 runs (383 atoms): 373 to 1,180 s each on 16 vCPUs (Intel Xeon)."]}